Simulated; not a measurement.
{"formula": "Sr2Ni4SnGe3", "space_group": "P-4m2", "property": "Mössbauer parameters", "of": {"nucleus": "119Sn"}, "method": {"name": "r²SCAN", "program": "dft", "known_error": "In our tests its isomer shifts missed 27 measured ones by 0.12 mm/s on average, and its splittings were typically a quarter off, and too large for tin(II)."}, "notes": ["The parameters are for atoms at rest. Velocities are for the γ ray of 23.87 keV. The splitting has the sign of eQVzz, for the excited level's tabulated quadrupole moment Q of −132 mb (Stone, IAEA, INDC(NDS)-0833, 2021).", "The isomer shift is against CaSnO₃ or SnO₂, from the density at the nucleus by a straight line that is fitted to the measured shifts of 27 sites. How well it ranks similar crystals hasn't been tested.", "Spin–orbit coupling is left out, which can move the gradients at and beside Sn. In our tests it moved some heavy elements' by next to nothing, and Bi's in Bi₂Se₃ by over half."], "values": {"sites": {"Sn": {"isomer_shift_mm_per_s": 1.79, "quadrupole_splitting_mm_per_s": 1.47, "Vzz_1e21_V_per_m2": -17.8, "asymmetry": 0, "Vzz_axis": "along c"}}}, "structure": {"cell": {"a": 4.249, "c": 9.992}, "sites": [["Sr", "2g", 0, 0.5, 0.2406], ["Ni", "1a", 0, 0, 0], ["Ni", "1b", 0.5, 0.5, 0], ["Ni", "2g", 0, 0.5, 0.6384], ["Sn", "1c", 0.5, 0.5, 0.5], ["Ge", "1d", 0, 0, 0.5], ["Ge", "2g", 0, 0.5, 0.8863]], "relaxed_in": "r²SCAN", "starting_structure": "a calculated one from the Alexandria database"}, "ground_state": {"method": "r²SCAN", "program": "dft", "energy_above_hull_meV_per_atom": 64, "magnetic_order": "none"}, "notes_on_the_results": {"notes": ["By Löwdin's projections, Sn's valence shell holds 1.33 s and 2.79 p electrons, of which the p orbital along the axis of Vzz holds 1.10 electrons, and the two across it 0.84 each on average. These counts move charge from anions to cations, so they compare only between sites with like neighbours, and to about 0.03 electron. In our tests such counts followed large changes of a gradient, but not always those of about 10%. In a few test crystals an s electron was worth about +3.6 mm/s of shift, and a p electron −0.4."]}, "run_times": {"this_property": ["r²SCAN single point with electric field gradients (10 atoms, 2,250 k-points): 45 s on 16 vCPUs (AMD EPYC).", "r²SCAN single point with electric field gradients (10 atoms, 1,024 k-points): 69 s on 4 vCPUs (AMD EPYC).", "r²SCAN single point (10 atoms, 486 k-points): 61 s on 4 vCPUs (AMD EPYC).", "Together these used 21 vCPU-minutes."]}}